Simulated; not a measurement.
{"formula": "RbAm2F8", "space_group": "C2/m", "property": "band gap", "method": {"name": "HSE06, without phonons or spin–orbit coupling", "program": "dft", "known_error": "In our tests HSE06 left no gap in two magnets that are measured to have one of about 1 eV or more."}, "notes": ["The calculation keeps the crystal's symmetry, so it could miss a gap that needs orbitals or charges to order, or atoms to pair.", "The remaining notes are on the crystal's structure and ground state.", "Nearly all the compounds of Am from which the hull is built are copies of like elements' compounds, so a missing competing phase is likelier than usual.", "A partly filled 5f shell has several states in r²SCAN, and a calculation can end in one that is up to 0.1 eV per atom above the lowest, with another gap and another ranking of the magnetic orders. In our tests against measurement, r²SCAN bound trivalent americium too weakly, by about 0.8 eV for each Am atom, and tetravalent by 0.4. So it can make americium divalent where it really isn't.", "r²SCAN can give a metal moments that are too large, or that the real one lacks, and can choose the wrong order."], "caution": "The crystal's structure or ground state is in some doubt; see the notes after the results.", "structure": {"cell": {"a": 7.121, "b": 10.96, "c": 4.44, "beta": 97.8}, "sites": [["Rb", "2a", 0, 0, 0], ["Am", "4h", 0, 0.324, 0.5], ["F", "4g", 0, 0.2783, 0], ["F", "4i", 0.3922, 0, 0.247], ["F", "8j", 0.1868, 0.1484, 0.5689]], "relaxed_in": "r²SCAN", "starting_structure": "a guess, made by putting other elements into another crystal's structure, with its cell estimated from like compounds, by learned potentials and a fit to DFT's volumes"}, "values": {"band_gap_eV": 0.0}, "ground_state": {"method": "r²SCAN", "program": "dft", "energy_above_hull_meV_per_atom": 0, "band_gap_eV": 0.0, "band_gap_with_spin_orbit_eV": 0.0, "magnetic_order": "antiferromagnetic", "kind_of_order_is_decided_in_this_method": false}, "notes_on_the_results": {"notes": ["The remaining notes are on the crystal's structure and ground state.", "The ground state's moments on americium are the spins alone, without the orbital moments that spin–orbit coupling brings. The real moments on americium, and their order, may be quite different, or they may vanish.", "The magnetic order is undecided, since the lowest states are too close to rank with confidence.", "The ground state's Fermi level lies about 0.1 eV above a gap of about 0.3 eV, with 2 electrons between them for every 22 atoms, and about 0.1 eV below a gap of about 0.5 eV, with 2 holes between them for every 22 atoms. r²SCAN puts the filled 5f levels of americium too high and the empty ones too low, which can close a gap. Such salts are usually insulators, so the real crystal may well have a gap.", "Spin–orbit coupling takes the ground state's density of states at the Fermi level from 0.70 to 0.96 per eV per atom. So large a change may come from a sharp peak, and is then unreliable."]}, "run_times": {"this_property": ["HSE06 single point with band energies (22 atoms, 48 k-points, bands at 5 k-points, spin-polarised): 17 min on 16 vCPUs (Intel Xeon).", "HSE06 single point with band energies (22 atoms, 48 k-points, bands at 5 k-points, spin-polarised): 10 min on 32 vCPUs (Intel Xeon).", "PBEsol+U single point, 3 runs (22 atoms, 8 k-points, spin-polarised): 11 to 38 s each on 4 vCPUs, summing to 61 s.", "PBEsol+U search for the lowest filling of the orbitals (22 atoms, 8 k-points, spin-polarised, light settings): 2.2 min on 4 vCPUs (Intel Xeon).", "Together these used 10 vCPU-hours."]}}